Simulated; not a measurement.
{"material": "amorphous Mg₀.₈Al₀.₂O₁.₁ on Si", "family": "amorphous insulators on silicon, germanium and other cubic channels", "design": {"channel": "Si", "host": "Mg", "guest": "Al", "share": 0.2, "nitrogen": 0}, "what": "one cell of amorphous Mg₀.₈Al₀.₂O₁.₁", "formula": "Al12Mg48O66", "method": "Quenched from the melt with the learned potential PET-MAD, which also gave the vibrations, and relaxed with its cell in r²SCAN (our DFT code). The gap with vibrations is from one snapshot, so its difference from the gap at rest is noisy. A gap is at Γ. It passes over one filled level for every 20 anions, and up to as many empty ones that are spread over fewer than ten atoms. The optical permittivity is from r²SCAN in VASP.", "check_against_measurements": {"summary": "This method failed its check, against internal photoemission from one group on 12 channels and photoemission from seven groups on silicon. Between channels, a change in the insulator's conduction edge over the channel's valence edge was 0.68 eV off (root mean square), where 0.5 was allowed and predicting no change gives 0.70. A change of insulator was 0.69 eV off for electrons, against 0.64, and 0.87 for holes, against 0.92. Without silica, both were about twice as far off as predicting no change. Against internal photoemission, the conduction edges of insulators other than silica lay 0.5 eV too low on silicon, on average, and 0.5 eV too high on germanium. Barriers for holes were 0.7 eV too high on average, and Al₂O₃'s and HfO₂'s on silicon 0.9 to 2.3 eV too high. Nine of the alloy channels weren't compared, SiGe among them. The channel's gap, which the barrier for electrons subtracts, is unchecked, as are the density, the permittivity and the bonds.", "properties": {}}, "caveats": ["By our own rule, a cell is partly crystallised if its cations' strongest Bragg peak is over half a perfect crystal's. Glassy ones have 0.15 to 0.4 of it, and some lie between.", "The hybrid's gaps of these glasses can miss those of real films by about 2 eV either way. Silica's is 9.9 eV against a measured 8.9 (Afanas'ev and Stesmans, 2000)."], "quench_ps": 13.8, "partly_crystallised": false, "density_g_cm3": 2.87, "optical_permittivity_zz": 2.818, "gap_ev": {"r2scan": 3.476, "hse06": 4.462, "dielectric_dependent_pbe0": 6.202, "dielectric_dependent_pbe0_with_vibrations": 5.887}, "cations": {"Al": {"anions_around": 4.0, "median_bond_angstrom": 1.764}, "Mg": {"anions_around": 4.5, "median_bond_angstrom": 2.021}}, "largest_force_left_ev_angstrom": 0.061, "structure_from_learned_potential": {"lattice_angstrom": [[11.392, 0.0, 0.0], [0.0, 11.392, 0.0], [0.0, 0.0, 11.392]], "sites_fractional": [["Mg", 0.8087, 0.921, 0.7419], ["O", 0.4197, 0.1737, 0.1538], ["O", 0.8639, 0.2398, 0.1634], ["O", 0.2652, 0.1536, 0.8084], ["O", 0.7498, 0.1177, 0.9743], ["O", 0.724, 0.4029, 0.8915], ["O", 0.1516, 0.7688, 0.4274], ["Mg", 0.3263, 0.2756, 0.2565], ["O", 0.7214, 0.6534, 0.8745], ["Mg", 0.4439, 0.5685, 0.6391], ["O", 0.4175, 0.9765, 0.6706], ["O", 0.1479, 0.8162, 0.1773], ["O", 0.2233, 0.8412, 0.6639], ["O", 0.8583, 0.0951, 0.7399], ["Mg", 0.5, 0.8713, 0.7823], ["O", 0.5879, 0.49, 0.7085], ["Mg", 0.3135, 0.4223, 0.8225], ["Mg", 0.3777, 0.3493, 0.494], ["Mg", 0.8956, 0.5321, 0.4017], ["Mg", 0.3949, 0.9432, 0.3327], ["O", 0.6233, 0.1624, 0.7738], ["Mg", 0.0047, 0.2679, 0.2887], ["Mg", 0.1362, 0.4642, 0.3493], ["Al", 0.6767, 0.9617, 0.4514], ["Mg", 0.0261, 0.1217, 0.6831], ["Mg", 0.7741, 0.2636, 0.4373], ["Mg", 0.5609, 0.3116, 0.6895], ["Mg", 0.1844, 0.5304, 0.6063], ["O", 0.9405, 0.542, 0.8797], ["Al", 0.9857, 0.23, 0.0594], ["Al", 0.2795, 0.6935, 0.4165], ["Mg", 0.6573, 0.6586, 0.7113], ["Mg", 0.1669, 0.0923, 0.932], ["O", 0.678, 0.8314, 0.3605], ["Mg", 0.9498, 0.571, 0.1667], ["Mg", 0.915, 0.0582, 0.9095], ["Al", 0.7998, 0.5287, 0.9309], ["O", 0.6393, 0.3049, 0.1252], ["O", 0.5601, 0.5743, 0.2579], ["O", 0.5382, 0.0191, 0.4233], ["Mg", 0.7484, 0.8067, 0.9519], ["O", 0.0259, 0.0834, 0.0349], ["Al", 0.7242, 0.175, 0.1188], ["O", 0.489, 0.3234, 0.3558], ["Mg", 0.4118, 0.5514, 0.1674], ["O", 0.2271, 0.3229, 0.3926], ["Al", 0.0258, 0.8523, 0.8279], ["O", 0.2551, 0.5956, 0.2942], ["O", 0.9747, 0.4425, 0.276], ["O", 0.4898, 0.0664, 0.9484], ["Mg", 0.5676, 0.47, 0.8788], ["Mg", 0.0738, 0.9884, 0.1691], ["O", 0.6585, 0.915, 0.8455], ["Al", 0.6317, 0.0598, 0.8913], ["Al", 0.579, 0.4521, 0.3615], ["O", 0.3397, 0.1009, 0.3767], ["O", 0.3039, 0.4141, 0.6453], ["O", 0.8938, 0.4325, 0.6711], ["Mg", 0.1872, 0.4148, 0.0683], ["Mg", 0.1819, 0.1418, 0.4213], ["O", 0.4251, 0.2291, 0.6191], ["Mg", 0.613, 0.9119, 0.1969], ["Mg", 0.2421, 0.7133, 0.7704], ["Mg", 0.9203, 0.024, 0.3717], ["O", 0.5128, 0.7364, 0.6693], ["O", 0.4049, 0.7883, 0.4091], ["O", 0.9523, 0.8861, 0.4681], ["Mg", 0.0166, 0.3865, 0.8188], ["Mg", 0.4761, 0.3048, 0.0555], ["Al", 0.4033, 0.0408, 0.0784], ["Mg", 0.098, 0.5925, 0.9145], ["O", 0.0517, 0.4941, 0.5002], ["O", 0.7705, 0.0888, 0.4457], ["O", 0.0781, 0.0001, 0.8056], ["Mg", 0.8101, 0.7997, 0.2461], ["Mg", 0.6474, 0.625, 0.1142], ["O", 0.8904, 0.8864, 0.8988], ["O", 0.2574, 0.0066, 0.0441], ["Al", 0.1956, 0.6723, 0.1677], ["O", 0.519, 0.5756, 0.0114], ["Mg", 0.2547, 0.8396, 0.0167], ["O", 0.9261, 0.9187, 0.2327], ["O", 0.9431, 0.2605, 0.914], ["Mg", 0.8359, 0.7909, 0.5432], ["Mg", 0.5253, 0.1519, 0.2961], ["O", 0.7213, 0.917, 0.5943], ["O", 0.3894, 0.8084, 0.8987], ["Mg", 0.7768, 0.394, 0.1885], ["O", 0.7349, 0.4213, 0.3613], ["Mg", 0.2447, 0.0019, 0.7115], ["O", 0.909, 0.6734, 0.3019], ["O", 0.7883, 0.6308, 0.5901], ["Mg", 0.733, 0.4585, 0.6122], ["O", 0.1715, 0.0974, 0.5847], ["O", 0.5309, 0.5348, 0.4822], ["Mg", 0.9386, 0.6065, 0.7074], ["Mg", 0.7819, 0.2515, 0.8464], ["O", 0.0734, 0.2921, 0.6787], ["O", 0.4486, 0.9275, 0.173], ["O", 0.6992, 0.7885, 0.1142], ["O", 0.7972, 0.5371, 0.0901], ["O", 0.3462, 0.4009, 0.1325], ["O", 0.4583, 0.3329, 0.876], ["O", 0.3199, 0.6741, 0.0758], ["Mg", 0.433, 0.1631, 0.8081], ["Mg", 0.7305, 0.1228, 0.6266], ["O", 0.3623, 0.587, 0.8215], ["Mg", 0.556, 0.694, 0.4004], ["Al", 0.4095, 0.6641, 0.9464], ["O", 0.0612, 0.1026, 0.31], ["Al", 0.9908, 0.3657, 0.5711], ["O", 0.1032, 0.5735, 0.0955], ["O", 0.3079, 0.6367, 0.5554], ["O", 0.9515, 0.7987, 0.6953], ["Mg", 0.2401, 0.246, 0.6639], ["O", 0.9424, 0.2757, 0.4575], ["O", 0.1331, 0.7697, 0.9039], ["Mg", 0.4252, 0.0832, 0.5353], ["O", 0.1655, 0.426, 0.9032], ["Mg", 0.0267, 0.8058, 0.3239], ["Mg", 0.3811, 0.8165, 0.5887], ["O", 0.1112, 0.6033, 0.7347], ["O", 0.6967, 0.2903, 0.5858], ["Mg", 0.084, 0.8363, 0.5673], ["O", 0.6604, 0.0737, 0.2104], ["O", 0.1008, 0.2909, 0.1379]]}, "structure_after_r2scan": {"lattice_angstrom": [[11.42, -0.005, -0.04], [-0.005, 11.361, -0.017], [-0.04, -0.017, 11.355]], "sites_fractional": [["Mg", 0.8088, 0.9212, 0.7423], ["O", 0.4201, 0.1733, 0.1527], ["O", 0.8645, 0.2392, 0.1634], ["O", 0.2656, 0.1547, 0.8094], ["O", 0.7498, 0.118, 0.9744], ["O", 0.7238, 0.4034, 0.8909], ["O", 0.1515, 0.7685, 0.4281], ["Mg", 0.3262, 0.2749, 0.2554], ["O", 0.7227, 0.6539, 0.873], ["Mg", 0.4433, 0.5683, 0.6393], ["O", 0.4168, 0.9772, 0.671], ["O", 0.1496, 0.8174, 0.1785], ["O", 0.2231, 0.8413, 0.6649], ["O", 0.8589, 0.0954, 0.739], ["Mg", 0.4998, 0.8717, 0.7831], ["O", 0.5877, 0.4899, 0.7083], ["Mg", 0.3139, 0.422, 0.8234], ["Mg", 0.3784, 0.3498, 0.4937], ["Mg", 0.8956, 0.5313, 0.4016], ["Mg", 0.3938, 0.9425, 0.3314], ["O", 0.6233, 0.1615, 0.7734], ["Mg", 0.0049, 0.2679, 0.289], ["Mg", 0.1356, 0.4643, 0.3494], ["Al", 0.6764, 0.9614, 0.451], ["Mg", 0.0258, 0.1217, 0.6817], ["Mg", 0.7735, 0.2628, 0.4374], ["Mg", 0.561, 0.3111, 0.6895], ["Mg", 0.1845, 0.5298, 0.6069], ["O", 0.9405, 0.5419, 0.8806], ["Al", 0.9859, 0.2303, 0.06], ["Al", 0.279, 0.6933, 0.4168], ["Mg", 0.6567, 0.6586, 0.7103], ["Mg", 0.1665, 0.0946, 0.9323], ["O", 0.6778, 0.8305, 0.3602], ["Mg", 0.9507, 0.5706, 0.1664], ["Mg", 0.9146, 0.059, 0.9096], ["Al", 0.8001, 0.5291, 0.9307], ["O", 0.64, 0.3049, 0.1262], ["O", 0.5603, 0.5747, 0.2584], ["O", 0.5382, 0.0182, 0.4229], ["Mg", 0.7491, 0.8072, 0.9518], ["O", 0.0262, 0.0839, 0.0348], ["Al", 0.7245, 0.175, 0.1194], ["O", 0.4893, 0.3232, 0.3556], ["Mg", 0.412, 0.5515, 0.1671], ["O", 0.2276, 0.3234, 0.392], ["Al", 0.0255, 0.8526, 0.8287], ["O", 0.2552, 0.5949, 0.2943], ["O", 0.974, 0.4421, 0.2755], ["O", 0.4902, 0.0658, 0.9475], ["Mg", 0.5677, 0.4702, 0.8789], ["Mg", 0.073, 0.9889, 0.1694], ["O", 0.659, 0.9155, 0.8453], ["Al", 0.6316, 0.0601, 0.8916], ["Al", 0.5789, 0.4522, 0.3619], ["O", 0.3394, 0.1003, 0.376], ["O", 0.3046, 0.4141, 0.6454], ["O", 0.8938, 0.4323, 0.6701], ["Mg", 0.1874, 0.4145, 0.0684], ["Mg", 0.1827, 0.1422, 0.4211], ["O", 0.425, 0.2286, 0.6183], ["Mg", 0.6127, 0.9116, 0.1958], ["Mg", 0.2413, 0.7133, 0.7713], ["Mg", 0.9205, 0.0246, 0.3715], ["O", 0.5121, 0.7364, 0.6696], ["O", 0.4039, 0.7882, 0.4094], ["O", 0.9522, 0.8865, 0.4687], ["Mg", 0.0166, 0.3864, 0.8189], ["Mg", 0.4771, 0.3051, 0.056], ["Al", 0.4036, 0.0405, 0.0766], ["Mg", 0.0981, 0.5923, 0.9147], ["O", 0.0513, 0.4935, 0.5003], ["O", 0.7706, 0.0879, 0.4457], ["O", 0.078, 0.0004, 0.8053], ["Mg", 0.8102, 0.7995, 0.246], ["Mg", 0.6477, 0.625, 0.1149], ["O", 0.8911, 0.8866, 0.8996], ["O", 0.2578, 0.0073, 0.0426], ["Al", 0.1965, 0.673, 0.168], ["O", 0.5191, 0.5765, 0.0116], ["Mg", 0.255, 0.84, 0.0167], ["O", 0.926, 0.9185, 0.2322], ["O", 0.9432, 0.2608, 0.9142], ["Mg", 0.8357, 0.7914, 0.543], ["Mg", 0.5256, 0.1514, 0.2954], ["O", 0.7211, 0.9167, 0.5942], ["O", 0.3889, 0.8091, 0.8989], ["Mg", 0.7777, 0.3941, 0.1891], ["O", 0.7345, 0.4215, 0.3621], ["Mg", 0.2448, 0.0024, 0.7124], ["O", 0.9095, 0.673, 0.3018], ["O", 0.788, 0.6311, 0.59], ["Mg", 0.7329, 0.458, 0.6128], ["O", 0.171, 0.0968, 0.5845], ["O", 0.53, 0.5348, 0.4823], ["Mg", 0.9383, 0.6064, 0.708], ["Mg", 0.7818, 0.2518, 0.8465], ["O", 0.0739, 0.292, 0.6786], ["O", 0.4486, 0.9274, 0.1721], ["O", 0.6993, 0.7884, 0.1136], ["O", 0.7975, 0.5376, 0.0903], ["O", 0.3465, 0.4007, 0.132], ["O", 0.4589, 0.3324, 0.8758], ["O", 0.3198, 0.6745, 0.0758], ["Mg", 0.4333, 0.1628, 0.8072], ["Mg", 0.7292, 0.1217, 0.6265], ["O", 0.362, 0.5872, 0.8219], ["Mg", 0.5544, 0.6944, 0.4015], ["Al", 0.4094, 0.665, 0.9468], ["O", 0.0613, 0.1029, 0.3103], ["Al", 0.9907, 0.3652, 0.5711], ["O", 0.1037, 0.5739, 0.096], ["O", 0.3071, 0.6363, 0.5556], ["O", 0.9514, 0.7988, 0.6955], ["Mg", 0.2405, 0.2458, 0.6633], ["O", 0.9412, 0.2749, 0.4575], ["O", 0.1325, 0.77, 0.9049], ["Mg", 0.4254, 0.0825, 0.5346], ["O", 0.1659, 0.4259, 0.9029], ["Mg", 0.0269, 0.8063, 0.3239], ["Mg", 0.3801, 0.8162, 0.5897], ["O", 0.1103, 0.6033, 0.7345], ["O", 0.6963, 0.2896, 0.5859], ["Mg", 0.0839, 0.8361, 0.568], ["O", 0.6604, 0.0734, 0.2102], ["O", 0.1014, 0.291, 0.1385]]}, "run_times": ["r²SCAN and HSE06 on the channel's crystal in our DFT code (8 atoms): 26 s on 16 vCPUs (Intel Xeon).", "melt, quench and vibrations of the glass with PET-MAD, 6 runs (126 atoms): 2,616 to 4,400 s each on 4 vCPUs (AMD EPYC).", "r²SCAN relaxation of the glass in our DFT code, 6 runs (126 atoms): 61 to 354 s each on 16 vCPUs (AMD EPYC, Intel Xeon).", "levels of the glass in our DFT code, once with HSE06 and twice with dielectric-dependent PBE0, 6 runs (126 atoms): 252 to 393 s each on 16 vCPUs (AMD EPYC, Intel Xeon).", "melt and quench of the insulator on the channel with PET-MAD, 10 runs (251 atoms): 1,378 to 1,788 s each on 16 vCPUs (AMD EPYC).", "r²SCAN relaxation of the stack in our DFT code, 10 runs (251 atoms): 93 to 229 s each on 16 vCPUs (AMD EPYC, Intel Xeon)."]}